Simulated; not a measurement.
{"material": "amorphous SiO₂/largely crystalline HfO₂ with an oxide layer of 75% P and 25% Ta", "family": "dipole layers between amorphous silica and largely crystalline hafnia", "design": {"dopant": "Ta", "codopant": "P", "share": 75}, "added_cations_1e14_per_cm2": {"P": 5.44, "Ta": 1.81}, "method": "Learned potentials made this structure. NEP89 quenched the two films, and PET-MAD relaxed them, and then, with every mass set to 25 u, melted the middle of the stack at 5000 K, held it at 3200 K for 4.5 ps, cooled it to 1400 K in 9 ps and then to 100 K, and relaxed it. r²SCAN at 500 eV (PAW, Γ point, dipole correction) then relaxed it for up to 12 steps, towards 0.12 eV/Å. Atoms tagged 0 stayed where the potentials put them, and those tagged 2 moved as one body. The undoped stacks' and crystalline oxides' values were calculated beforehand in the DFT code, with the same PAW files. A threshold shift is the vacuum step of a blank, which is the same stack with a layer of HfO₂, less this stack's. In trials with P alone, no chain of bonds joined the silica to the hafnia in 3 of 16 cells. The shift of such a cell is that of two separate faces with the oxide between them, and not of a bonded gate stack.", "check_against_measurements": "This method missed its check: for six elements, differences between mean shifts were 0.32 V off, where 0.25 was allowed and predicting no change gives 0.44. That supports a large change's direction, and not its size. The other quantities are unchecked.", "limits": "There is no silicon channel, gate metal or fixed charge, and the layer was put at the interface by hand. The potentials have no explicit long-range electrostatics. PET-MAD's energies favour large dipoles more than r²SCAN's do, so it probably exaggerates differences between layers. The slab's free faces can set its gap. The melt's height is fixed by an assumed volume for each oxide, which the added thickness mostly repeats.", "note": "This is one small glass. Its step scatters from glass to glass by 0.6 to 1.2 V, depending on the layer, so only the mean of many is a prediction. A state's shares are as the DFT code divides it among the atoms, and another division would give other shares.", "zero_of_the_shifts": "The blank only adds HfO₂ to HfO₂, which should shift nothing, yet its vacuum step lies 0.26 ± 0.05 V from that of the stack with no layer, for an unknown cause. So the zero of these shifts is unsure by about that much, and those from the blank were mostly more negative than the measured ones.", "r2SCAN": {"vacuum_step_hafnia_less_silica_eV": -1.862, "slab_gap_eV": 3.824, "highest_filled_state_shares": {"Si": 0.0, "O": 0.93, "Hf": 0.01, "P": 0.05, "Ta": 0.01}, "lowest_empty_state_shares": {"Si": 0.0, "O": 0.37, "Hf": 0.52, "P": 0.01, "Ta": 0.1}, "threshold_shift_V": -0.54, "largest_force_left_eV_per_angstrom": 0.12, "dopants": {"P": {"effective_coordination_number": 3.91, "oxygen_bond_angstrom": 1.537, "share_of_its_oxygens_on_Si": 0.22, "share_of_its_oxygens_on_Hf": 0.57}, "Ta": {"effective_coordination_number": 4.64, "oxygen_bond_angstrom": 1.904, "share_of_its_oxygens_on_Si": 0.1, "share_of_its_oxygens_on_Hf": 0.6}}, "Si_O_Si_bridges": 45, "oxygens_on_one_Si": 7, "O_O_bonds": 0}, "structure_from_the_learned_potentials": {"cell_angstrom": [10.5, 10.5, 30.0], "elements": "Si O O O O O Si Si Si O O Si O O O O Si O Si O O Si Si O O O Si O O Si O O Si Si O Si O Si O O Si Si Si O O O O O Si O O O O O O O O O Si O O O Si O Si O Si O O O Si O Hf Hf Hf O O O O O O O O O O O O Hf Hf Hf O O Hf Hf Hf O Hf Hf O Hf Hf O O O O O Hf O O O Hf Hf O Hf O O O Hf O Hf O O O O O O O O Hf O O O O O O Hf Hf Hf O Hf O O O O O O O O O O O O O O P P O O P O O P O O O O Ta O P O P Ta", "tags": "1110001011101001010110000001010001111000110010010101001010110110100101012222112221122111111211222121212111221111211122122111122222122121222111221111111111111111111111111111", "positions_angstrom": [[10.363, 6.866, 12.144], [8.897, 5.288, 9.803], [4.42, 10.328, 9.799], [1.648, 9.165, 5.54], [3.771, 7.743, 5.163], [7.476, 1.032, 5.804], [9.818, 1.816, 12.228], [8.667, 5.42, 8.217], [7.779, 5.486, 11.047], [4.721, 3.33, 15.586], [6.79, 4.159, 10.354], [5.131, 8.196, 5.95], [8.475, 0.87, 12.106], [7.151, 5.95, 8.097], [3.136, 3.356, 7.106], [6.589, 6.668, 10.995], [9.757, 3.975, 6.194], [0.465, 5.533, 15.991], [4.71, 3.02, 7.078], [4.707, 2.846, 11.163], [1.557, 4.238, 9.35], [0.182, 9.459, 6.156], [2.316, 7.725, 5.859], [6.136, 0.165, 7.826], [9.752, 8.157, 5.819], [8.655, 4.036, 7.383], [6.038, 0.501, 6.266], [2.419, 9.725, 11.301], [9.465, 2.635, 5.389], [0.968, 4.169, 10.874], [4.958, 1.707, 6.14], [1.26, 6.576, 5.44], [10.224, 6.617, 6.004], [3.786, 9.119, 10.681], [0.518, 0.714, 12.456], [5.906, 2.872, 10.041], [9.344, 3.559, 17.089], [5.891, 5.716, 7.108], [1.317, 1.88, 8.407], [0.708, 3.971, 6.911], [5.997, 0.021, 9.41], [3.683, 3.331, 12.222], [0.189, 0.71, 8.566], [9.818, 6.382, 7.576], [7.467, 8.876, 12.405], [0.458, 9.828, 7.732], [9.933, 0.17, 5.441], [6.575, 1.381, 10.115], [9.016, 1.282, 6.157], [10.296, 3.001, 11.177], [6.062, 6.858, 5.934], [0.128, 0.132, 10.08], [9.345, 1.273, 7.778], [4.539, 5.926, 7.999], [3.503, 7.776, 9.789], [2.402, 7.455, 7.469], [0.244, 8.451, 11.786], [9.585, 5.311, 5.266], [0.818, 9.943, 11.413], [2.21, 3.573, 11.731], [4.741, 8.423, 7.52], [4.929, 8.641, 11.739], [7.926, 10.213, 13.15], [5.104, 2.772, 8.622], [6.469, 8.264, 11.276], [5.697, 9.625, 5.443], [1.774, 3.389, 7.976], [0.732, 5.685, 11.391], [5.662, 4.224, 6.508], [8.843, 6.598, 11.82], [3.788, 7.325, 8.276], [6.758, 9.179, 9.939], [4.445, 4.566, 24.398], [7.945, 9.819, 24.416], [6.195, 1.902, 23.301], [7.945, 0.787, 23.023], [2.724, 4.569, 17.843], [9.714, 2.58, 21.04], [6.197, 8.524, 24.785], [4.446, 3.313, 22.813], [7.949, 8.568, 22.83], [8.037, 0.025, 18.832], [9.248, 9.921, 14.099], [6.193, 5.713, 24.83], [6.192, 0.468, 24.837], [4.287, 0.397, 20.166], [4.132, 4.556, 13.322], [4.595, 3.484, 20.714], [2.68, 6.026, 19.598], [6.595, 6.136, 19.884], [5.995, 7.43, 21.165], [4.445, 0.786, 23.016], [0.967, 3.622, 20.616], [1.096, 3.854, 16.9], [4.445, 9.82, 24.412], [0.945, 0.787, 23.016], [0.945, 4.568, 24.403], [7.918, 3.506, 20.763], [4.448, 8.566, 22.829], [6.128, 0.981, 19.318], [7.944, 4.566, 24.401], [0.823, 5.45, 19.821], [2.695, 0.47, 24.834], [5.952, 9.379, 19.438], [2.444, 2.031, 20.975], [6.205, 2.05, 21.142], [2.697, 7.156, 23.31], [9.692, 3.274, 24.776], [6.322, 7.18, 18.086], [2.382, 6.884, 14.866], [4.72, 4.247, 17.5], [9.5, 1.455, 18.61], [9.698, 8.526, 24.786], [4.381, 8.814, 20.679], [0.391, 0.429, 19.599], [2.684, 0.304, 17.825], [7.946, 6.042, 23.018], [9.694, 1.905, 23.305], [5.999, 0.518, 17.223], [9.697, 7.157, 23.311], [2.697, 5.715, 24.831], [4.874, 2.67, 18.802], [2.871, 4.47, 20.86], [7.728, 2.457, 19.096], [4.781, 5.24, 19.281], [2.696, 3.274, 24.768], [0.941, 3.314, 22.819], [9.696, 0.469, 24.837], [2.695, 1.903, 23.299], [7.945, 3.314, 22.816], [8.348, 5.292, 20.017], [9.695, 5.714, 24.831], [0.947, 6.039, 23.017], [1.529, 10.182, 15.648], [0.946, 8.565, 22.829], [6.933, 9.252, 17.635], [0.945, 9.821, 24.412], [6.196, 7.157, 23.309], [6.194, 3.272, 24.77], [5.804, 1.322, 15.357], [6.174, 4.597, 21.16], [8.531, 8.886, 16.576], [4.447, 6.039, 23.012], [2.695, 8.527, 24.783], [7.838, 4.552, 12.539], [1.8, 2.047, 16.328], [5.166, 8.612, 16.564], [3.831, 0.712, 15.639], [7.418, 2.276, 16.217], [6.736, 0.097, 14.189], [2.38, 4.124, 15.133], [0.299, 7.928, 15.839], [8.106, 4.359, 15.025], [3.839, 7.608, 18.524], [7.947, 3.671, 16.482], [2.47, 0.672, 16.321], [9.878, 0.705, 16.826], [2.383, 9.369, 20.446], [3.632, 3.652, 14.51], [4.614, 6.102, 16.618], [0.702, 2.891, 18.737], [7.914, 3.546, 13.652], [3.109, 7.166, 21.112], [6.683, 2.692, 13.768], [9.281, 2.755, 13.541], [0.091, 6.624, 13.758], [10.028, 9.662, 15.762], [3.554, 2.35, 13.598], [4.879, 7.379, 17.378], [6.891, 4.469, 17.249], [0.948, 6.716, 15.088], [2.265, 0.508, 19.722]]}, "structure_after_r2SCAN": {"cell_angstrom": [10.5, 10.5, 30.0], "elements": "Si O O O O O Si Si Si O O Si O O O O Si O Si O O Si Si O O O Si O O Si O O Si Si O Si O Si O O Si Si Si O O O O O Si O O O O O O O O O Si O O O Si O Si O Si O O O Si O Hf Hf Hf O O O O O O O O O O O O Hf Hf Hf O O Hf Hf Hf O Hf Hf O Hf Hf O O O O O Hf O O O Hf Hf O Hf O O O Hf O Hf O O O O O O O O Hf O O O O O O Hf Hf Hf O Hf O O O O O O O O O O O O O O P P O O P O O P O O O O Ta O P O P Ta", "tags": "1110001011101001010110000001010001111000110010010101001010110110100101012222112221122111111211222121212111221111211122122111122222122121222111221111111111111111111111111111", "positions_angstrom": [[10.374, 6.928, 12.064], [8.91, 5.226, 9.786], [4.484, 10.317, 9.806], [1.648, 9.165, 5.54], [3.771, 7.743, 5.163], [7.476, 1.032, 5.804], [10.001, 1.828, 12.207], [8.667, 5.42, 8.217], [7.806, 5.507, 11.007], [5.166, 3.484, 15.526], [6.754, 4.186, 10.384], [5.131, 8.196, 5.95], [8.657, 0.88, 12.114], [7.151, 5.95, 8.097], [3.136, 3.356, 7.106], [6.614, 6.689, 11.001], [9.757, 3.975, 6.194], [0.793, 5.694, 15.83], [4.71, 3.02, 7.078], [4.715, 2.798, 11.157], [1.648, 4.249, 9.351], [0.182, 9.459, 6.156], [2.316, 7.725, 5.859], [6.136, 0.165, 7.826], [9.752, 8.157, 5.819], [8.655, 4.036, 7.383], [6.038, 0.501, 6.266], [2.502, 9.714, 11.296], [9.465, 2.635, 5.389], [1.078, 4.229, 10.876], [4.958, 1.707, 6.14], [1.26, 6.576, 5.44], [10.224, 6.617, 6.004], [3.867, 9.104, 10.688], [0.696, 0.733, 12.448], [5.916, 2.876, 10.036], [9.703, 3.765, 16.966], [5.891, 5.716, 7.108], [1.317, 1.88, 8.407], [0.708, 3.971, 6.911], [6.051, 0.032, 9.41], [3.807, 3.445, 12.238], [0.189, 0.71, 8.566], [9.818, 6.382, 7.576], [7.562, 8.922, 12.408], [0.458, 9.828, 7.732], [9.933, 0.17, 5.441], [6.623, 1.4, 10.109], [9.016, 1.282, 6.157], [10.473, 3.002, 11.152], [6.062, 6.858, 5.934], [0.176, 0.16, 10.09], [9.345, 1.273, 7.778], [4.539, 5.926, 7.999], [3.552, 7.767, 9.801], [2.402, 7.455, 7.469], [0.288, 8.497, 11.73], [9.585, 5.311, 5.266], [0.916, 9.962, 11.386], [2.337, 3.79, 11.805], [4.741, 8.423, 7.52], [5.018, 8.661, 11.748], [8.135, 10.211, 13.157], [5.104, 2.772, 8.622], [6.556, 8.294, 11.284], [5.697, 9.625, 5.443], [1.774, 3.389, 7.976], [0.748, 5.739, 11.344], [5.662, 4.224, 6.508], [8.863, 6.691, 11.697], [3.788, 7.325, 8.276], [6.84, 9.204, 9.942], [4.876, 4.859, 24.352], [8.376, 10.112, 24.371], [6.626, 2.195, 23.256], [8.376, 1.08, 22.978], [3.087, 4.814, 17.874], [10.144, 2.856, 21.049], [6.627, 8.817, 24.74], [4.877, 3.606, 22.768], [8.379, 8.861, 22.785], [8.486, 0.247, 18.787], [9.475, 9.884, 14.076], [6.624, 6.006, 24.785], [6.622, 0.76, 24.792], [4.713, 0.6, 20.073], [4.489, 4.645, 13.248], [5.013, 3.736, 20.656], [3.088, 6.28, 19.586], [7.022, 6.348, 19.859], [6.426, 7.668, 21.117], [4.876, 1.079, 22.97], [1.38, 3.875, 20.572], [1.486, 4.109, 16.854], [4.875, 10.113, 24.368], [1.375, 1.08, 22.971], [1.376, 4.86, 24.358], [8.346, 3.724, 20.712], [4.878, 8.858, 22.784], [6.567, 1.211, 19.261], [8.374, 4.859, 24.356], [1.234, 5.724, 19.827], [3.126, 0.763, 24.788], [6.45, 9.601, 19.434], [2.876, 2.283, 20.901], [6.621, 2.298, 21.086], [3.127, 7.449, 23.265], [10.122, 3.567, 24.731], [6.76, 7.384, 18.05], [2.485, 6.821, 14.174], [5.066, 4.475, 17.439], [9.906, 1.685, 18.448], [10.129, 8.819, 24.741], [4.818, 9.05, 20.629], [0.803, 0.72, 19.5], [3.045, 0.504, 17.785], [8.376, 6.334, 22.972], [10.125, 2.198, 23.26], [6.424, 0.684, 17.22], [10.127, 7.45, 23.266], [3.128, 6.008, 24.786], [5.285, 2.908, 18.736], [3.292, 4.72, 20.819], [8.164, 2.678, 19.036], [5.203, 5.457, 19.23], [3.127, 3.567, 24.723], [1.371, 3.607, 22.774], [10.127, 0.762, 24.792], [3.126, 2.196, 23.254], [8.375, 3.607, 22.771], [8.773, 5.5, 19.962], [10.126, 6.007, 24.786], [1.377, 6.332, 22.972], [1.893, 10.402, 15.602], [1.376, 8.858, 22.784], [7.413, 9.443, 17.642], [1.376, 10.114, 24.367], [6.626, 7.45, 23.264], [6.624, 3.565, 24.725], [6.162, 1.45, 15.367], [6.602, 4.83, 21.116], [9.085, 8.944, 16.702], [4.877, 6.332, 22.967], [3.126, 8.82, 24.738], [8.083, 4.545, 12.437], [2.152, 2.277, 16.305], [5.612, 8.841, 16.547], [4.185, 0.927, 15.632], [7.776, 2.448, 16.194], [7.029, 0.134, 14.267], [2.928, 4.437, 15.279], [0.836, 8.098, 15.589], [8.376, 4.486, 14.911], [4.309, 7.877, 18.547], [8.287, 3.859, 16.4], [2.814, 0.889, 16.295], [10.214, 0.871, 16.684], [2.787, 9.604, 20.435], [4.031, 3.83, 14.507], [4.962, 6.367, 16.617], [1.029, 3.195, 18.677], [8.172, 3.6, 13.594], [3.539, 7.423, 21.086], [6.956, 2.733, 13.74], [9.523, 2.789, 13.518], [0.004, 6.714, 13.698], [10.41, 9.769, 15.68], [3.679, 2.54, 13.664], [5.32, 7.624, 17.374], [7.251, 4.682, 17.166], [1.154, 6.795, 14.778], [2.67, 0.725, 19.691]]}, "run_times": ["melt and quench of 2 cells with the learned potential PET-MAD, 64 runs (172 atoms): 2,113 to 5,304 s each on 4 vCPUs (AMD EPYC, Intel Xeon).", "r²SCAN relaxation, 128 runs (172 atoms): 117 to 1,075 s each on 16 vCPUs (AMD EPYC, Intel Xeon).", "HSE06 single point, 4 runs (172 atoms): 440 to 732 s each on 16 vCPUs (AMD EPYC, Intel Xeon)."]}